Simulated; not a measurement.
{"material": "P-3m1 PtSe₂(0001) on P6₃/mmc NiAs(10-10)", "family": "joints between two conductors", "design": {"substrate": "NiAs", "film": "PtSe2", "fit": 1}, "method": "One abrupt interface between two stoichiometric slabs in vacuum, at 0 K, with the film strained to the substrate. Indices are on the axes of each space group's standard setting. Each crystal was relaxed beforehand in r²SCAN+rVV10 in VASP. The learned potential PET-MAD ranked its faces and endings, and with D3 chose the arrangement, and but for magnetic metals and some other magnets set the film's thinning and inner displacements and each slab's far face, which DFT holds as they are. r²SCAN+rVV10 in our DFT code (PAW, 480 eV, dipole correction) relaxed up to 6 Å on each side of the interface, and the same atoms of each slab alone, for up to three pairs of endings. The values are those of the pair with the highest work of separation less the cost of its two cuts, which is the potential's less what the bare slabs gain in DFT.", "check_against_measurements": {"summary": "The works were compared with published values for 30 pairs. The 6 pairs of solid elements, whose values rest on estimated surface energies, were 0.27 J/m² off (root mean square), but the 24 of a metal on a carbide, nitride or boride, mostly measured as liquid drops and then raised by 28% (the median by which the solid metals' calculated surface energies exceed their liquids' measured surface tensions), were 1.3 J/m² too high on average, and their differences hardly beat predicting none (1.15 against 1.26 J/m²). The work functions of 41 faces, nearly all of elements, were 0.31 eV off, and 0.11 eV too low on average. Works between other compounds, and the distance, are unchecked. About a fifth of the library was added after this comparison: most of its magnets, ordered alloys and semimetals, every crystal of over 24 atoms, and those with Pr, Nd or a noble gas.", "properties": {"work of separation": {"bar": "missed, with an error in a change of 1.18 J/m², against a bar of 0.45 and 1.44 for predicting no change", "least_change_taken_as_resolved": "1.45 J/m²"}, "contact potential": {"bar": "missed, with an error in a change of 0.41 eV, against a bar of 0.30 and 0.82 for predicting no change", "least_change_taken_as_resolved": "0.45 eV"}}}, "warnings": ["Nothing tests how far the two crystals would react in time, or whether this interface could be grown. Other faces, endings or oxygen contents can give very different values."], "caution": "Some of these results are doubtful; see the notes after them.", "substrate": {"formula": "NiAs", "space_group": "P6_3/mmc", "lattice_lengths_A": [3.593, 3.593, 4.999], "face": "(10-10)", "cells_in_the_ending": 1, "outer_planes_before_relaxing": "As, Ni₂ at 1.0 Å, As at 2.1 Å", "on_the_relaxed_bare_face": "each element's outermost atom lies at a depth of 0.0 Å for As and 1.1 Å for Ni", "bare_work_function_eV": 5.09}, "film": {"formula": "PtSe2", "space_group": "P-3m1", "lattice_lengths_A": [3.73, 3.73, 5.346], "face": "(0001)", "cells_in_the_ending": 1, "outer_planes_before_relaxing": "Se, Pt at 1.3 Å, Se at 2.6 Å", "on_the_relaxed_bare_face": "each element's outermost atom lies at a depth of 0.0 Å for Se and 1.3 Å for Pt", "note": "The lattice lengths are the unstrained crystal's, and the bare levels the strained film's.", "bare_work_function_eV": 4.94}, "fit": "6 cells of PtSe₂(0001) on 4 of NiAs(10-10), with [11-20] along [1-210], in 71.9 Å² and 118 atoms; the film is strained by +3.2% and −3.7% in the plane and +0.8% along its normal", "values": {"work_of_separation_J_per_m2": 0.41, "shortest_distance_across_A": 2.76, "contact_potential_eV": -0.15}, "standard_errors": {"contact_potential_eV": 0.12}, "definitions": {"work_of_separation_J_per_m2": "The energy to part the interface into two relaxed slabs, with the film still strained.", "shortest_distance_across_A": "The shortest distance between an atom of the substrate and one of the film.", "contact_potential_eV": "The film's work function less the substrate's, on the bare faces that join.", "standard_errors": "Rough allowances for tied endings, a field in a slab, charge in r²SCAN's bands or a semimetal's gap on the k-mesh. They aren't statistical, and leave out the method's own error."}, "search": ["the learned potential PET-MAD, with D3's dispersion, relaxed 32 placings, and has a work of separation of 0.59 J/m² for this one", "NiAs ends, before relaxing and in one cell of its face, in As, Ni₂ at 1.0 Å, As at 2.1 Å", "PtSe₂ ends, before relaxing and in one cell of its face, in Se, Pt at 1.3 Å, Se at 2.6 Å"], "other_endings": [], "bonding": "shortest distance across 2.76 Å (Se–As, the film's atom first); contacts within 1.17 times their covalent radii and 0.7 Å of both atoms' shortest: Se–As 1.4 per nm² at 2.76 Å", "structure": {"cell_A": [[3.593, 0.0, 0.0], [0.0, 19.997, 0.0], [0.0, 0.0, 40.32]], "symbols": "As Ni Ni As As Ni Ni As As Ni Ni As As Ni Ni As As Ni Ni As As Ni Ni As As Ni Ni As As Ni Ni As As Ni Ni As As Ni Ni As As Ni Ni As As Ni Ni As As Ni Ni As As Ni Ni As As Ni Ni As As Ni Ni As Se Pt Se Se Pt Se Se Pt Se Se Pt Se Se Pt Se Se Pt Se Se Pt Se Se Pt Se Se Pt Se Se Pt Se Se Pt Se Se Pt Se Se Pt Se Se Pt Se Se Pt Se Se Pt Se Se Pt Se Se Pt Se", "substrate_atoms": 64, "positions_from_the_learned_potential_A": [[3.59, 1.25, 6.79], [1.79, 0.04, 7.84], [1.8, 2.46, 7.84], [3.59, 3.75, 8.64], [1.8, 1.25, 9.83], [3.59, 19.99, 10.8], [0.0, 2.51, 10.8], [1.8, 3.75, 11.83], [0.0, 1.25, 12.86], [1.8, 0.01, 13.89], [1.79, 2.5, 13.89], [3.58, 3.75, 14.86], [1.79, 1.27, 16.02], [3.59, 19.98, 16.84], [3.58, 2.53, 16.86], [1.73, 3.76, 17.91], [3.59, 6.25, 6.79], [1.79, 5.04, 7.84], [1.8, 7.46, 7.84], [3.59, 8.75, 8.64], [1.8, 6.25, 9.83], [3.59, 4.99, 10.8], [0.0, 7.51, 10.8], [1.8, 8.75, 11.83], [0.0, 6.25, 12.86], [1.79, 5.01, 13.89], [1.8, 7.5, 13.88], [3.59, 8.75, 14.86], [1.74, 6.24, 16.01], [3.52, 4.97, 16.87], [3.55, 7.52, 16.87], [1.8, 8.75, 17.85], [3.59, 11.24, 6.79], [1.79, 10.03, 7.84], [1.8, 12.46, 7.84], [3.59, 13.75, 8.64], [1.8, 11.25, 9.83], [3.59, 9.99, 10.8], [0.0, 12.5, 10.8], [1.8, 13.75, 11.83], [0.0, 11.25, 12.86], [1.79, 10.01, 13.89], [1.8, 12.49, 13.89], [0.01, 13.74, 14.87], [1.8, 11.28, 16.03], [0.0, 9.99, 16.85], [0.01, 12.54, 16.89], [1.86, 13.81, 17.92], [3.59, 16.24, 6.79], [1.79, 15.03, 7.84], [1.8, 17.45, 7.84], [3.59, 18.74, 8.64], [1.8, 16.25, 9.83], [3.59, 14.99, 10.8], [0.0, 17.5, 10.8], [1.8, 18.75, 11.83], [0.0, 16.25, 12.86], [1.8, 15.0, 13.89], [1.8, 17.49, 13.87], [0.0, 18.74, 14.85], [1.84, 16.25, 16.01], [0.07, 14.98, 16.86], [0.04, 17.52, 16.85], [1.79, 18.76, 17.86], [0.79, 16.23, 33.53], [2.59, 17.39, 32.22], [2.59, 15.21, 30.92], [0.79, 16.48, 28.22], [2.59, 17.63, 26.91], [2.59, 15.44, 25.6], [0.77, 16.66, 22.95], [2.6, 17.84, 21.67], [2.53, 15.69, 20.29], [2.59, 12.9, 33.53], [0.79, 14.06, 32.22], [0.79, 11.88, 30.92], [2.59, 13.14, 28.22], [0.79, 14.29, 26.91], [0.79, 12.11, 25.6], [2.52, 13.39, 22.92], [0.73, 14.53, 21.61], [0.7, 12.36, 20.31], [0.79, 9.57, 33.53], [2.59, 10.72, 32.22], [2.59, 8.55, 30.92], [0.79, 9.81, 28.22], [2.59, 10.96, 26.91], [2.59, 8.78, 25.6], [0.69, 10.04, 22.95], [2.5, 11.22, 21.63], [2.54, 9.02, 20.37], [2.59, 6.23, 33.53], [0.79, 7.39, 32.22], [0.79, 5.22, 30.92], [2.59, 6.48, 28.22], [0.79, 7.63, 26.91], [0.79, 5.44, 25.6], [2.6, 6.67, 22.94], [0.78, 7.84, 21.65], [0.85, 5.68, 20.28], [0.79, 2.9, 33.53], [2.59, 4.06, 32.22], [2.59, 1.88, 30.92], [0.79, 3.14, 28.22], [2.59, 4.29, 26.91], [2.59, 2.11, 25.6], [0.85, 3.4, 22.93], [2.65, 4.53, 21.61], [2.68, 2.35, 20.32], [2.59, 19.57, 33.53], [0.79, 0.73, 32.22], [0.79, 18.55, 30.92], [2.59, 19.81, 28.22], [0.79, 0.96, 26.91], [0.79, 18.77, 25.6], [2.69, 0.05, 22.97], [0.89, 1.21, 21.65], [0.84, 19.02, 20.39]], "relaxed_positions_A": [[3.59, 1.25, 6.79], [1.79, 0.04, 7.84], [1.8, 2.46, 7.84], [3.59, 3.75, 8.64], [1.8, 1.25, 9.83], [3.59, 19.99, 10.8], [0.0, 2.51, 10.8], [1.8, 3.75, 11.83], [0.0, 1.25, 12.86], [1.79, 0.01, 13.87], [1.8, 2.5, 13.88], [3.59, 3.76, 14.87], [1.82, 1.27, 16.04], [3.62, 19.98, 16.82], [3.61, 2.52, 16.87], [1.75, 3.74, 17.93], [3.59, 6.25, 6.79], [1.79, 5.04, 7.84], [1.8, 7.46, 7.84], [3.59, 8.75, 8.64], [1.8, 6.25, 9.83], [3.59, 4.99, 10.8], [0.0, 7.51, 10.8], [1.8, 8.75, 11.83], [0.0, 6.25, 12.86], [1.79, 5.01, 13.88], [1.8, 7.49, 13.88], [3.59, 8.75, 14.84], [1.72, 6.22, 16.05], [3.5, 4.96, 16.91], [3.52, 7.52, 16.83], [1.73, 8.75, 17.86], [3.59, 11.24, 6.79], [1.79, 10.03, 7.84], [1.8, 12.46, 7.84], [3.59, 13.75, 8.64], [1.8, 11.25, 9.83], [3.59, 9.99, 10.8], [0.0, 12.5, 10.8], [1.8, 13.75, 11.83], [0.0, 11.25, 12.86], [1.8, 10.01, 13.86], [1.79, 12.5, 13.88], [0.0, 13.75, 14.88], [1.77, 11.28, 16.05], [-0.03, 9.98, 16.83], [-0.02, 12.53, 16.89], [1.84, 13.76, 17.94], [3.59, 16.24, 6.79], [1.79, 15.03, 7.84], [1.8, 17.45, 7.84], [3.59, 18.74, 8.64], [1.8, 16.25, 9.83], [3.59, 14.99, 10.8], [0.0, 17.5, 10.8], [1.8, 18.75, 11.83], [0.0, 16.25, 12.86], [1.8, 15.0, 13.88], [1.8, 17.49, 13.86], [0.0, 18.74, 14.85], [1.87, 16.23, 16.05], [0.08, 14.96, 16.89], [0.07, 17.52, 16.86], [1.85, 18.76, 17.88], [0.8, 16.23, 33.62], [2.59, 17.39, 32.3], [2.59, 15.21, 31.01], [0.79, 16.48, 28.31], [2.59, 17.63, 27.0], [2.59, 15.44, 25.68], [0.76, 16.66, 23.07], [2.57, 17.85, 21.81], [2.55, 15.72, 20.4], [2.59, 12.9, 33.62], [0.8, 14.06, 32.3], [0.79, 11.88, 31.01], [2.59, 13.14, 28.31], [0.79, 14.29, 27.0], [0.79, 12.11, 25.68], [2.55, 13.38, 23.01], [0.75, 14.53, 21.71], [0.75, 12.35, 20.38], [0.8, 9.57, 33.62], [2.59, 10.72, 32.3], [2.59, 8.55, 31.01], [0.79, 9.81, 28.31], [2.59, 10.96, 27.0], [2.59, 8.78, 25.68], [0.74, 10.06, 23.06], [2.54, 11.21, 21.74], [2.6, 9.01, 20.48], [2.59, 6.23, 33.62], [0.8, 7.39, 32.3], [0.79, 5.22, 31.01], [2.59, 6.48, 28.31], [0.79, 7.63, 27.0], [0.79, 5.44, 25.68], [2.62, 6.67, 23.06], [0.81, 7.84, 21.78], [0.83, 5.7, 20.4], [0.8, 2.9, 33.62], [2.59, 4.06, 32.3], [2.59, 1.88, 31.01], [0.79, 3.14, 28.31], [2.59, 4.29, 27.0], [2.59, 2.11, 25.68], [0.83, 3.39, 23.02], [2.63, 4.53, 21.72], [2.64, 2.34, 20.41], [2.59, 19.56, 33.62], [0.8, 0.72, 32.3], [0.79, 18.55, 31.01], [2.59, 19.81, 28.31], [0.79, 0.96, 27.0], [0.79, 18.77, 25.68], [2.64, 0.06, 23.09], [0.84, 1.2, 21.76], [0.79, 19.01, 20.5]], "largest_force_eV_per_A": 0.053}, "notes_on_the_results": {"warnings": ["PtSe₂ has few states at its Fermi level, which its faces, strain or doping can therefore move, and it's calculated without spin–orbit coupling. On this k-mesh its slab shows a gap of 0.24 eV, within which that level is unsure, and the standard errors allow half of it.", "The calculated cell of PtSe₂ differs in shape from its measured one by over 5%, so the fit and the strains may not be the real crystal's."]}, "run_times": ["structure search with the learned potential PET-MAD and D3 (118 atoms): 224 s on 16 vCPUs (AMD EPYC).", "r²SCAN+rVV10 relaxation of a slab in our DFT code, 3 runs (54 to 118 atoms): 85 to 649 s each on 16 vCPUs (AMD EPYC, Intel Xeon).", "r²SCAN+rVV10 single point of a slab in our DFT code (118 atoms): 581 s on 60 vCPUs (Intel Xeon).", "r²SCAN+rVV10 single point of a slab in our DFT code, 2 runs (54 to 64 atoms): 181 to 192 s each on 16 vCPUs (AMD EPYC)."]}